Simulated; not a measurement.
{"formula": "AgTeF6", "space_group": "Fm-3m", "property": "phonon spectrum", "method": {"name": "harmonic phonons by finite displacements in r²SCAN", "program": "The DFT code for the forces and phonopy 4.13 for the interpolation, with our own scripts for the force constants and sums", "known_error": "In our tests on crystals that r²SCAN makes metals without moments, the entropy at 298 K was typically 2% from the measured one and at worst 13% too low (13 crystals), the highest optical frequency at Γ, without any longitudinal shift, typically 4% and at worst 14% (14), and the zone's boundary wasn't tested."}, "notes": ["The force constants are from frozen waves at 3 distinct wavevectors, on a superlattice that is at least 12 Å across. The softest waves were calculated again with more k-points. One further wave was calculated apart, and the interpolation doesn't use it.", "The electrons are smeared by 0.15 eV, which weakens any anomaly that comes from the Fermi surface.", "The sums over the modes are given whether or not the crystal survives to each temperature, and leave out anharmonicity, thermal expansion and the electrons' part.", "The k-points can move a metal's low modes far: in our tests a denser mesh raised one by half in one metal, and made a large imaginary one real in another.", "An instability that the Fermi surface causes between the calculated wavevectors could be missed, as could a weak one to a uniform strain.", "The Debye temperature is that of a Debye spectrum with the same mean frequency, and can lie far from the usual one, which rests on the sound waves.", "A negative frequency is an imaginary one.", "Wavevectors q are in the reciprocal axes of the conventional cell.", "The values leave out spin–orbit coupling."], "caution": "Some of these results are doubtful; see the notes after them.", "structure": {"cell": {"a": 8.603}, "sites": [["Ag", "4a", 0, 0, 0], ["Te", "4b", 0.5, 0.5, 0.5], ["F", "24e", 0.269, 0, 0]], "relaxed_in": "r²SCAN", "starting_structure": "a calculated one from the Alexandria database"}, "values": {"has_imaginary_modes": false, "highest_frequency_cm-1": 485, "optical_frequencies_at_gamma_cm-1": [28, 28, 28, 135, 135, 135, 135, 135, 135, 167, 167, 167, 209, 209, 209, 418, 418, 418, 456, 456, 461], "frequencies_at_zone_boundary_cm-1": {"X": [29, 29, 29, 43, 65, 65, 112, 121, 121, 139, 140, 140, 170, 170, 179, 196, 196, 212, 236, 424, 424, 440, 454, 482], "L": [58, 58, 60, 60, 60, 83, 114, 114, 122, 122, 124, 127, 133, 138, 138, 206, 206, 206, 342, 379, 379, 438, 482, 482]}, "dispersion_cm-1": {"(ζ, 0, 0)": {"ζ = 0": [0, 0, 0, 28, 28, 28, 135, 135, 135, 135, 135, 135, 167, 167, 167, 209, 209, 209, 418, 418, 418, 456, 456, 461], "ζ = 1/4*": [-8, -8, 29, 38, 38, 44, 132, 132, 135, 135, 135, 135, 150, 166, 166, 208, 208, 210, 391, 418, 418, 451, 455, 472], "ζ = 1/2*": [-2, -2, 29, 55, 55, 65, 113, 125, 125, 136, 136, 137, 141, 166, 166, 205, 205, 210, 340, 420, 420, 437, 452, 484], "ζ = 3/4*": [22, 22, 29, 49, 64, 64, 110, 121, 121, 138, 138, 138, 158, 168, 168, 199, 199, 211, 277, 423, 423, 437, 453, 484], "ζ = 1": [29, 29, 29, 43, 65, 65, 112, 121, 121, 139, 140, 140, 170, 170, 179, 196, 196, 212, 236, 424, 424, 440, 454, 482]}, "(ζ, ζ, 0)": {"ζ = 0": [0, 0, 0, 28, 28, 28, 135, 135, 135, 135, 135, 135, 167, 167, 167, 209, 209, 209, 418, 418, 418, 456, 456, 461], "ζ = 1/4*": [-12, 38, 39, 40, 45, 46, 129, 130, 133, 134, 135, 137, 146, 152, 166, 208, 208, 209, 389, 394, 419, 444, 464, 476], "ζ = 1/2*": [-3, 54, 56, 60, 65, 73, 114, 119, 120, 122, 132, 133, 138, 141, 167, 204, 206, 206, 317, 380, 424, 429, 471, 485], "ζ = 3/4*": [32, 44, 50, 56, 63, 65, 113, 117, 118, 135, 136, 138, 154, 155, 174, 199, 200, 209, 255, 398, 425, 435, 474, 478], "ζ = 1": [29, 29, 29, 43, 65, 65, 112, 121, 121, 139, 140, 140, 170, 170, 179, 196, 196, 212, 236, 424, 424, 440, 454, 482]}, "(ζ, ζ, ζ)": {"ζ = 0": [0, 0, 0, 28, 28, 28, 135, 135, 135, 135, 135, 135, 167, 167, 167, 209, 209, 209, 418, 418, 418, 456, 456, 461], "ζ = 1/8*": [21, 21, 24, 34, 34, 34, 133, 133, 133, 134, 135, 135, 161, 161, 163, 209, 209, 209, 409, 409, 412, 454, 464, 464], "ζ = 1/4*": [39, 39, 45, 46, 46, 48, 128, 128, 130, 132, 136, 136, 146, 146, 154, 208, 208, 208, 388, 393, 393, 444, 474, 474], "ζ = 3/8*": [52, 52, 55, 57, 57, 71, 120, 120, 126, 128, 128, 129, 138, 138, 141, 207, 207, 207, 357, 383, 383, 439, 480, 480], "ζ = 1/2": [58, 58, 60, 60, 60, 83, 114, 114, 122, 122, 124, 127, 133, 138, 138, 206, 206, 206, 342, 379, 379, 438, 482, 482]}}, "density_of_states": {"bin_width_cm-1": 25, "percent_of_modes": [2, 9, 14, 1, 11, 19, 7, 2, 11, 0, 1, 1, 1, 1, 0, 4, 5, 5, 3, 5]}, "mean_frequency_cm-1": 193, "mean_frequency_by_element_cm-1": {"Ag": 117, "Te": 202, "F": 204}, "debye_temperature_of_the_mean_frequency_K": 371, "widest_gap_cm-1": 25, "branch_groups": [{"branches": 6, "range_cm-1": [0, 83], "kinetic_energy_percent": {"F": 68, "Te": 22}}, {"branches": 9, "range_cm-1": [108, 179], "kinetic_energy_percent": {"F": 68, "Ag": 26}}, {"branches": 3, "range_cm-1": [196, 212], "kinetic_energy_percent": {"F": 99}}, {"branches": 6, "range_cm-1": [236, 485], "kinetic_energy_percent": {"F": 81, "Te": 19}}], "zero_point_energy_meV_per_atom": 35.9, "vibrational_free_energy_meV_per_atom": {"50 K": 35, "100 K": 29, "200 K": 8, "298 K": -24, "600 K": -164, "1000 K": -407}, "vibrational_entropy_J_per_K_mol_atoms": {"50 K": 6.1, "100 K": 14.3, "200 K": 26.8, "298 K": 35.4, "600 K": 51.9, "1000 K": 64.4}, "isochoric_heat_capacity_J_per_K_mol_atoms": {"50 K": 8.6, "100 K": 15.1, "200 K": 20.5, "298 K": 22.6, "600 K": 24.3, "1000 K": 24.7}, "isochoric_specific_heat_at_298_K_J_per_g_K": 0.517, "mean_on_site_force_constant_N_per_m": {"Ag": 100, "Te": 513, "F": 70}, "rms_displacement_along_one_axis_at_298_K_Å": null, "rms_displacement_along_one_axis_at_0_K_Å": null}, "ground_state": {"method": "r²SCAN", "program": "dft", "energy_above_hull_meV_per_atom": 94, "magnetic_order": "none"}, "notes_on_the_results": {"notes": ["No mode is imaginary at the wavevectors that were calculated. Between them the interpolation dips to 13i cm⁻¹ in a few modes, which is probably its own error. Calculated directly at q = (2/5, 2/5, 0), where it gave 13i, the lowest mode is 20 cm⁻¹. At its other dips, calculated directly, the lowest mode is 14 cm⁻¹ at q = (2/5, 0, 0).", "The zone's boundary is listed only where a wave doubles the cell. The softest mode there has 100% of its kinetic energy on F, and moves the atoms mostly across the wavevector. F moves furthest.", "The displacements are unsettled and may be far off, and the sums at 50 to 200 K are less sure than the rest, since they rest on the longest waves, which the interpolation makes too soft.", "It's calculated as a metal, without LO–TO splitting, so if the real crystal has a gap, the top of each band of modes may be too low.", "The dispersion's lines are in the reciprocal axes of the conventional cell, and run from Γ up to the wave that doubles the primitive cell. A point with * is interpolated, which is least sure for the lowest branches, and can make a real mode imaginary. Here the interpolation may well make the lowest modes too soft.", "The remaining notes are on the crystal's structure and ground state.", "The crystal's relaxation began in space group C2/m with 8 atoms in the primitive cell, and ended within 0.03 Å of the higher symmetry of space group Fm-3m.", "In our runs, under 1% of the halogen-rich crystals that began from a measured structure were metals without moments. So the real crystal may distort, split its valences or take moments, and have a gap, though HSE06 seldom opened one in such a metal's own structure."]}, "run_times": {"this_property": ["r²SCAN single point, 3 runs (8 atoms): from 16 s (8×8×8 k-mesh) to 26 s (12×12×12 k-mesh) on 4 vCPUs (Intel Xeon), summing to 63 s.", "r²SCAN single point, 24 runs: from 19 s (8 atoms, 8×8×8 k-mesh) to 5.0 min (40 atoms, 128 k-points) on 16 vCPUs, summing to 44 min.", "phonopy, phonon spectrum and thermal properties from given force constants (8 atoms): 2 s on 4 vCPUs (AMD EPYC).", "phonopy, phonon density of states from given force constants (8 atoms): 2 s on 4 vCPUs (AMD EPYC).", "phonopy, phonon dispersion from given force constants (8 atoms): 2 s on 4 vCPUs (AMD EPYC).", "Together these used 12 vCPU-hours."]}}